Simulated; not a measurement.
{"formula": "Pd3Pb", "space_group": "Pm-3m", "property": "relaxed structure and ground state", "method": {"name": "vdW-DF3-opt2", "program": "VASP 6.6.1", "in_general": "The crystal is relaxed with density functional theory in VASP, a plane-wave PAW code, using vdW-DF3-opt2, a nonlocal van der Waals functional, with spin. DFT starts from a learned potential's guess (PET-MAD or PET-OMat) where that lies near the starting structure, and from the starting structure too where the guess goes far. A few collinear magnetic orders are tried wherever a moment survives, and the relaxation keeps the starting symmetry unless such an order lowers it. All this is at 0 K, for perfectly ordered crystals, without zero-point energy, spin–orbit coupling or a Hubbard U. VASP gives the energies, forces and stresses, and our own optimiser moves the atoms and the cell, with the stress corrected for the finite cutoff."}, "values": {"volume_Å3_per_atom": 16.91, "density_g_per_cm3": 12.93, "formation_energy_eV_per_atom": -0.285, "band_gap_eV": 0.0, "magnetic_order": "none"}, "structure": {"cell": {"a": 4.074}, "sites": [["Pd", "3c", 0, 0.5, 0.5], ["Pb", "1a", 0, 0, 0]], "relaxed_in": "vdW-DF3-opt2", "starting_structure": "a measured one from the Crystallography Open Database", "before_relaxation": {"space_group": "Pm-3m", "cell": {"a": 4.014}, "sites": [["Pd", "3c", 0, 0.5, 0.5], ["Pb", "1a", 0, 0, 0]]}}, "measured": ["Measured at an unlisted temperature: a = 4.014 Å (Zeitschrift für Metallkunde 37, 137, 1946; COD 1538795). Cells that old were often given in kX units, and so may be 0.2% too short. The relaxed volume is 4.5% larger."], "notes_on_the_results": {"notes": ["Relaxed Pd₃Pb: space group Pm-3m, 4 atoms in the primitive cell, 16.91 Å³ per atom, 12.93 g/cm³", "Neighbours: Pd has 8 Pd at 2.88 Å and 4 Pb at 2.88 Å [cuboctahedron]. Pb has 12 Pd at 2.88 Å [cuboctahedron].", "Formation energy: −0.285 eV per atom, from fcc Pd (space group Fm-3m, ferromagnetic in vdW-DF3-opt2, unlike the real metal) and fcc Pb (space group Fm-3m).", "Magnetism: no moments. No lower state came from starting with parallel spins.", "Band gap (vdW-DF3-opt2): none, as the valence and conduction bands overlap, by at least 0.50 eV. The density of states at the Fermi level, averaged over about 0.1 eV, is 0.20 per eV per atom."]}, "run_times": {"this_calculation": ["VASP, vdW-DF3-opt2 single point, 3 runs (4 atoms, light settings): from 21 s (5×5×5 k-mesh, spin-polarised) to 38 s (500 k-points, spin-polarised) on 16 vCPUs, summing to 83 s.", "The learned potential PET-OMat, finite-difference Hessian to precondition DFT's relaxation, 2 runs (4 atoms): 8 s each on 4 vCPUs (AMD EPYC).", "VASP, vdW-DF3-opt2 relaxation, 2 runs (4 atoms, 3 steps): 58 s (250 k-points) and 79 s (1,458 k-points) on 16 vCPUs.", "VASP, vdW-DF3-opt2 single point with band energies (4 atoms, 686 k-points, bands at 301 k-points): 80 s on 16 vCPUs (AMD EPYC).", "Together these used 81 vCPU-minutes."]}}